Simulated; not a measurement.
{"formula": "Hf2CrNi", "space_group": "P4/mmm", "property": "relaxed structure and formation energy", "method": {"name": "r²SCAN", "program": "our DFT code", "known_error": "On magnetic metals in our tests, it missed measured formation enthalpies by 0.08 eV per atom and volumes by 2% on average. Its competing phases and elements may have used any of our builds. Put on one zero, their energies agreed within 0.13 meV per atom in nine of ten, but about one magnetic run in fifty ended in another state."}, "notes": ["A learned potential took the relaxation's first steps, and DFT finished it. No distortion of lower symmetry was looked for, except any that an order of spins or orbitals brings, so the crystal may be unstable against one.", "The values with spin–orbit coupling rest on a further run, with no atom moved and the spins started along c. All the others leave it out. In our tests on six compounds, our DFT code and VASP differed by 0.01 eV per atom on average in the coupling's effect on the formation energy.", "The hull is built from a list of measured and predicted phases of these elements, in the same method. Most of those were relaxed by a learned potential and then loosely by DFT, which in a few left the potential's cell as it was.", "In our tests the cohesive energies of 22 transition metals missed by 0.4 eV per atom on average, and a compound carries its elements' errors in proportion.", "The states at the Fermi level are averaged over about 0.1 eV.", "Our list of phases has no other structure of this formula, so none was compared.", "r²SCAN puts the magnetic metals Cr, Fe and Co too low in energy beside many of their compounds, so one that has been made can seem unstable, most of all where that element is among its competing phases. In our tests, the formation energies of CoSb, Co₂P, Zr₂Co, HfCo₂, FeGe, FeSi and Cr₃Si lay about 0.1 to 0.2 eV per atom above measured ones, but those of Pt's alloys with Cr or Fe (CrPt₃, FePt, FePt₃ and Fe₃Pt) lay about as far below.", "r²SCAN can give a metal moments that are too large, or that the real one lacks, and can choose the wrong order."], "structure": {"cell": {"a": 3.167, "c": 6.531}, "sites": [["Hf", "2g", 0, 0, 0.2549], ["Cr", "1c", 0.5, 0.5, 0], ["Ni", "1d", 0.5, 0.5, 0.5]], "relaxed_in": "r²SCAN", "before_relaxation": {"source": "a calculated one from the Alexandria database", "space_group": "P4/mmm", "cell": {"a": 3.195, "c": 6.379}, "sites": [["Hf", "2g", 0, 0, 0.2466], ["Cr", "1c", 0.5, 0.5, 0], ["Ni", "1d", 0.5, 0.5, 0.5]]}}, "values": {"formation_energy_eV_per_atom": -0.131, "energy_above_hull_meV_per_atom": 120, "cohesive_energy_eV_per_atom": 5.35, "band_gap_eV": 0.0, "states_at_fermi_level_per_eV_per_atom": 0.83, "unenhanced_sommerfeld_coefficient_mJ_per_K2_per_mol_of_atoms": 1.95, "density_g_per_cm3": 11.85, "volume_Å3_per_atom": 16.38, "magnetic_order": "ferromagnetic", "kind_of_order_is_decided_in_this_method": true, "net_moment_μB_per_formula_unit": 1.51, "formation_energy_with_spin_orbit_eV_per_atom": -0.141, "band_gap_with_spin_orbit_eV": 0.0, "states_at_fermi_level_with_spin_orbit_per_eV_per_atom": 0.82, "dimensions_of_bonding": 3, "is_polar": false, "nearest_neighbours_Å": {"Hf–Ni": 2.75, "Hf–Cr": 2.79}, "neighbours": {"Hf": "4 Ni at 2.75 Å, 4 Cr at 2.79 Å and 6 Hf (4 at 3.17, 1 at 3.20 and 1 at 3.33 Å)", "Cr": "8 Hf at 2.79 Å, 4 Cr at 3.17 Å and 2 Ni at 3.27 Å", "Ni": "8 Hf at 2.75 Å, 4 Ni at 3.17 Å and 2 Cr at 3.27 Å"}, "lowest_mixture_of_other_formulas": [{"formula": "HfNi", "space_group": "Cmcm", "share_of_atoms": 0.5, "formation_energy_eV_per_atom": -0.5, "structure_is_from": "the Materials Project"}, {"formula": "Cr", "share_of_atoms": 0.25}, {"formula": "Hf", "share_of_atoms": 0.25}], "energy_above_that_mixture_meV_per_atom": 120}, "notes_on_the_results": {"notes": ["The formation energy is relative to hcp Hf, antiferromagnetic bcc Cr and ferromagnetic fcc Ni."]}, "run_times": {"relaxation_and_ground_state": ["The learned potential PET-OMat, first guess at the structure, which DFT may not use (4 atoms): 6 s on 4 vCPUs (AMD EPYC).", "Our DFT code, r²SCAN single point, 16 runs: from 4 s (4 atoms, 150 k-points, spin-polarised) to 66 s (8 atoms, 256 k-points, spin-polarised, light settings) on 4 vCPUs, summing to 6.1 min.", "Our DFT code, r²SCAN single point, 3 runs (spin-polarised): from 17 s (8 atoms, 1,800 k-points) to 2.3 min (16 atoms, 900 k-points) on 16 vCPUs, summing to 3.0 min.", "Our DFT code, r²SCAN relaxation, 2 runs (4 atoms, 576 k-points): 9 s (5 steps) and 35 s (spin-polarised, 6 steps) on 4 vCPUs.", "Our DFT code, r²SCAN relaxation, 7 runs (spin-polarised): from 19 s (8 atoms, 288 k-points, 2 steps) to 39 s (8 atoms, 288 k-points, 7 steps) on 16 vCPUs (Intel Xeon), summing to 3.3 min.", "Our DFT code, r²SCAN single point with band energies (4 atoms, 3,600 k-points, bands at 288 k-points, spin-polarised): 23 s on 16 vCPUs (Intel Xeon).", "Our DFT code, r²SCAN single point with density of states (4 atoms, 1,944 k-points, spin-polarised): 41 s on 4 vCPUs (Intel Xeon).", "Our DFT code, r²SCAN+SOC single point with density of states (4 atoms, 1,944 k-points): 26 s on 16 vCPUs (Intel Xeon).", "Together these used 2.4 vCPU-hours."]}}